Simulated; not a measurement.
{"formula": "NbSiAs", "space_group": "P4/nmm", "property": "surface energy and work function", "of": {"face": "(1 0 1)", "termination": "As, with Si at 0.36 Å beneath it as cut"}, "method": {"name": "r²SCAN on a slab", "program": "dft", "known_error": "In our r²SCAN tests, work functions were 0.2 eV too low on average and up to 0.7 (37 faces of 16 crystals), and five elements' mean surface energies within 21% of measurement; compounds' are untested."}, "notes": ["The surface stress is rough: in our test on one face of a metal, it went from 0.8 to 1.9 N/m with the mesh and the thickness.", "The cut breaks 13.2 Nb–As (2.69 Å), 6.6 Nb–Nb (3.50 Å), 6.6 Nb–Si (2.67 Å) and 6.6 Si–Si (2.48 Å) bonds per nm², besides 6.6 As–As (3.06 Å) contacts, for the two new faces together.", "The slab is bare and stoichiometric. A learned potential (PET-OMat) chose its cut and starting positions, from which r²SCAN relaxed it. A reconstruction may have been missed, and no other thickness was tried."], "structure": {"origin_choice": 2, "cell": {"a": 3.503, "c": 7.922}, "sites": [["Nb", "2c", 0.25, 0.25, 0.2542], ["Si", "2a", 0.75, 0.25, 0], ["As", "2c", 0.25, 0.25, 0.6134]], "relaxed_in": "r²SCAN", "starting_structure": "a measured one from the Crystallography Open Database", "slab": {"atoms": 30, "thickness_A": 16.0, "surface_cell": {"a": 3.5, "b": 8.66, "gamma": 90.0}}}, "values": {"surface_energy_J_per_m2": 1.91, "work_function_eV": 4.99, "tensile_surface_stress_averaged_over_directions_N_per_m": 1.9, "outer_atoms_move_out_from_slab_middle_A": {"As": -0.12}}, "ground_state": {"method": "r²SCAN", "program": "dft", "energy_above_hull_meV_per_atom": 0, "magnetic_order": "none"}, "run_times": {"this_property": ["The learned potential PET-OMat, first guess at the structure, which DFT may not use (6 atoms): 7 s on 4 vCPUs (Intel Xeon).", "The learned potential PET-OMat, screening and relaxations of candidate slabs, 3 runs (at most 112 atoms): from 32 s (1 face) to 2.4 min (12 faces) on 16 vCPUs, summing to 3.6 min.", "r²SCAN relaxation in a fixed cell (12 atoms, 121 k-points, cell with vacuum, 3 steps): 10 s on 4 vCPUs (AMD EPYC 9R45).", "r²SCAN relaxation in a fixed cell, 3 runs (cell with vacuum): from 27 s (24 atoms, 55 k-points, 6 steps) to 87 s (48 atoms, 33 k-points, 6 steps) on 16 vCPUs (AMD EPYC), summing to 2.4 min.", "r²SCAN single point, 4 runs: from 16 s (12 atoms, 256 k-points, cell with vacuum) to 56 s (6 atoms, 2,352 k-points) on 4 vCPUs, summing to 1.8 min.", "r²SCAN single point, 4 runs: from 20 s (12 atoms, 1,216 k-points) to 2.0 min (48 atoms, 64 k-points, cell with vacuum) on 16 vCPUs (AMD EPYC), summing to 3.6 min.", "Together these used 2.7 vCPU-hours.", "These runs were for 4 cuts of its faces together."]}}